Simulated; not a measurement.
{"formula": "Ca2MgSb2", "space_group": "P2_1/c", "property": "Mössbauer parameters", "of": {"nucleus": "121Sb"}, "method": {"name": "r²SCAN+rVV10", "program": "dft", "known_error": "In our tests its isomer shifts missed 16 measured ones by 0.5 mm/s on average, and its quadrupole couplings missed 83 measured ones of various elements, three of them Sb's, by 10% in the median."}, "notes": ["The parameters are for atoms at rest. Velocities are for the γ ray of 37.13 keV. The coupling is eQVzz, for the ground level's tabulated quadrupole moment Q of −543 mb (Stone, IAEA, INDC(NDS)-0833, 2021). A site's number counts its element's sites in the structure's order.", "The isomer shift is against InSb, from the density at the nucleus by a straight line that is fitted to the measured shifts of 16 sites. In our tests that line put InSb itself at +0.47 mm/s, and not at zero. How well it ranks similar crystals hasn't been tested.", "Spin–orbit coupling is left out, which can move the gradients at and beside Sb. In our tests it moved some heavy elements' by next to nothing, and Bi's in Bi₂Se₃ by over half.", "The remaining notes are on the crystal's structure and ground state.", "Without spin–orbit coupling, a narrow gap in r²SCAN+rVV10 of a compound of Sb, Te, Hg or Tl can be too wide as well as too narrow.", "With spin–orbit coupling a gap in r²SCAN+rVV10 is usually too narrow, so it needn't be nearer the real one than the gap without."], "values": {"sites": {"Sb1": {"isomer_shift_mm_per_s": 1.55, "quadrupole_coupling_mm_per_s": -2.26, "Vzz_1e21_V_per_m2": 5.15, "asymmetry": 0.72, "Vzz_axis": "towards a neighbouring Mg"}, "Sb2": {"isomer_shift_mm_per_s": 1.36, "quadrupole_coupling_mm_per_s": -2.18, "Vzz_1e21_V_per_m2": 4.97, "asymmetry": 0.64, "Vzz_axis": "at 42° to its shortest bond (to Mg)"}}, "mean_isomer_shift_mm_per_s": 1.46}, "structure": {"cell": {"a": 9.492, "b": 8.151, "c": 7.705, "beta": 92.82}, "sites": [["Ca", "4e", 0.0881, 0.2507, 0.0111], ["Ca", "4e", 0.3395, 0.7037, 0.4881], ["Mg", "4e", 0.377, 0.087, 0.3411], ["Sb", "4e", 0.1255, 0.5681, 0.7519], ["Sb", "4e", 0.3781, 0.0905, 0.723]], "relaxed_in": "r²SCAN+rVV10", "starting_structure": "a calculated one from the Alexandria database"}, "ground_state": {"method": "r²SCAN+rVV10", "program": "dft", "energy_above_hull_meV_per_atom": 27, "magnetic_order": "none"}, "notes_on_the_results": {"notes": ["By Löwdin's projections, Sb1's valence shell holds 1.61 s and 4.43 p electrons, of which the p orbital along the axis of Vzz holds 1.46 electrons, and the two across it 1.49 each on average; Sb2's valence shell holds 1.69 s and 4.59 p electrons, of which the p orbital along the axis of Vzz holds 1.52 electrons, and the two across it 1.54 each on average. These counts move charge from anions to cations, so they compare only between sites with like neighbours, and to about 0.03 electron. In our tests an imbalance of under 0.2 electron followed the gradient poorly. In a few test crystals an s electron was worth about −19 mm/s of shift, and a p electron +1.", "The remaining notes are on the crystal's structure and ground state.", "The crystal lies 27 meV per atom above another structure of this formula, one from OQMD in space group Cmc2_1."]}, "run_times": {"this_property": ["r²SCAN+rVV10 single point with electric field gradients (20 atoms, 72 k-points): 17 s on 16 vCPUs (AMD EPYC).", "r²SCAN+rVV10 single point (20 atoms, 72 k-points): 32 s on 16 vCPUs (AMD EPYC).", "Together these used 13 vCPU-minutes."]}}